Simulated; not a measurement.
{"formula": "Sr2Pt7AlP3", "space_group": "I-4m2", "property": "optical response and colour of a metal", "method": {"name": "r²SCAN", "program": "dft", "known_error": "In our tests on 21 metals, its reflectance near 633 nm missed the measured one by 4 percentage points in the median, but by 19 to 28 in copper, TiN and AuAl₂, and in an earlier test by 38 in VN."}, "notes": ["The spectrum is that of independent particles, without local fields or spin–orbit coupling. The free electrons' damping isn't calculated, but taken as 0.1 eV. The transitions between bands are smeared by 0.1 eV, and their lifetimes, which would smooth peaks and dips, are left out.", "A reflectance is a flat surface's at normal incidence, and the colour is that of its mirror reflection in daylight. They and ε are means over polarisations. The film is free-standing and has that mean ε, and the sunlight is AM1.5G. The sphere is far smaller than the wavelength, and a value for a range is a mean over photon energy.", "The lowest plasmon is taken as the first energy at which ε₁ rises through zero with an ε₂ under 2, or under 5 if that zero is sharp. The strongest peak of energy loss can lie far higher. Over 8 eV ε₁ often grazes zero, so the plasmon can be many eV wide, and another zero could have counted. Its energy hasn't been tested against measurement."], "values": {"unscreened_plasma_energy_of_free_electrons_eV": 2.41, "least_unscreened_plasma_energy_over_polarisations_eV": 0.77, "polarisation_of_plasmon_and_onset": "across c", "lowest_plasmon_eV": 15.72, "interband_onset_eV": null, "reflectance_percent": {"450 nm": 46, "550 nm": 53, "633 nm": 55, "650 nm": 55}, "permittivity_at_633_nm": {"ε1": -0.76, "ε2": 20}, "interband_ε2": {"0.5 eV": 46, "0.75 eV": 39, "1 eV": 37, "1.25 eV": 31, "1.5 eV": 29, "2 eV": 19, "3 eV": 11, "5 eV": 6.9}, "plasmonic_quality_−ε1/ε2_at_633_nm": 0.04, "colour_CIELAB": {"L*": 77, "a*": 1, "b*": 6, "C*": 6}, "sunlight_absorbed_by_an_opaque_piece_percent": 45, "daylight_through_a_10_nm_film_percent": 27, "width_of_hyperbolic_range_eV": 0.0, "absorption_of_a_small_sphere_in_water_um2_per_um3": {"400 to 700 nm": 18, "700 to 1350 nm": 4.8}, "mean_interband_ε2_from_800_to_2500_nm": 36}, "structure": {"cell": {"a": 4.082, "c": 27.087}, "sites": [["Sr", "4e", 0, 0, 0.3351], ["Pt", "2a", 0, 0, 0], ["Pt", "4e", 0, 0, 0.2062], ["Pt", "4f", 0, 0.5, 0.0687], ["Pt", "4f", 0, 0.5, 0.5707], ["Al", "2b", 0, 0, 0.5], ["P", "2c", 0, 0.5, 0.25], ["P", "4e", 0, 0, 0.1192]], "relaxed_in": "r²SCAN", "starting_structure": "a calculated one, made by putting other elements into a structure from the Materials Project or the Crystallography Open Database and relaxing it with the learned potential PET-OMat"}, "ground_state": {"method": "r²SCAN", "program": "dft", "energy_above_hull_meV_per_atom": 7, "magnetic_order": "none"}, "notes_on_the_results": {"notes": ["The free electrons' plasma energy is 2.41 eV (2.9 across c and 0.8 along c). The plasmon is given for light polarised across c, where the crystal conducts best. That polarisation's ε₁ first rises through zero at 0.54 eV, but with an ε₂ of 53 that is too damped to count as a plasmon. The lowest zero that is sharp, or has little loss, is the plasmon at 15.72 eV.", "For light polarised across c, the ε₂ of the transitions between bands is already over 1 at 0.3 eV, the lowest energy that is looked at, so no onset is given. A clear window, in which it stays under 1 just above the plasmon, is looked for only where the plasmon lies under 5 eV.", "At 633 nm, by axis, ε is −3.2 + 18i across c and 4.2 + 24i along c.", "The absorption of a small sphere of it in water has no strong, clear peak between 0.5 and 5 eV, but rises to 52 μm² per μm³ by 5 eV. The sphere's plasmon needs ε₁ near −3.5 and a small ε₂.", "From 2.78 eV to 3.84 eV, ε₁ is negative for one polarisation and positive for another, and that is the widest of several such stretches. But to count as hyperbolic it has to be larger in size than ε₂ in both, and no such range is 0.05 eV wide. Within that stretch it comes nearest at 3.43 eV, where ε is 1.4 + 7.4i across c and −1.6 + 8.7i along c."]}, "run_times": {"this_property": ["r²SCAN single point with independent-particle optics (13 atoms, 256 k-points, 128-point k-mesh for the optics, 197 bands, k·p interpolation between the k-points): 2.5 min on 4 vCPUs (AMD EPYC)."]}}